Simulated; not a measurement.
{"formula": "Ni2Pt2Cu3", "space_group": "C2/m", "property": "altermagnetism and spin splitting", "method": {"name": "r²SCAN", "program": "dft", "known_error": "Its classing of a given order agreed with a second analysis for all 137 antiferromagnets in our tests, so it is as sure as the calculated order and structure."}, "notes": ["The values leave out spin–orbit coupling.", "The remaining notes are on the crystal's structure and ground state.", "r²SCAN can give a metal moments that are too large, or that the real one lacks, and can choose the wrong order."], "caution": "The crystal's structure or ground state is in some doubt; see the notes after the results.", "values": {"is_altermagnet": false, "largest_spin_moment_within_a_sphere_μB": 0.79}, "structure": {"cell": {"a": 8.151, "b": 3.669, "c": 5.882, "beta": 98.21}, "sites": [["Ni", "4i", 0.1426, 0, 0.4337], ["Pt", "4i", 0.4257, 0, 0.2821], ["Cu", "2a", 0, 0, 0], ["Cu", "4i", 0.2876, 0, 0.8565]], "relaxed_in": "r²SCAN", "starting_structure": "a calculated one from the Alexandria database"}, "ground_state": {"method": "r²SCAN", "program": "dft", "energy_above_hull_meV_per_atom": 46, "magnetic_order": "antiferromagnetic", "kind_of_order_is_decided_in_this_method": false}, "notes_on_the_results": {"notes": ["In the calculated order, spins are parallel out to 4.47 Å, and opposed in all of the Ni–Ni pairs at 5.30 Å and in none at 5.77 Å. The real crystal's pattern can be another.", "It isn't an altermagnet, since a translation takes one spin's atoms to the other's, which makes the two spins' bands the same at every k-point. None of the orders that were searched is one.", "The remaining notes are on the crystal's structure and ground state.", "The magnetic order is undecided, since the lowest states are too close to rank with confidence."]}}